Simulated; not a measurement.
{"property": "adsorption energy", "adsorbate": "NF3", "adsorbate_name": "nitrogen trifluoride", "adsorbate_formula": "F3N", "surface": "bare NiAl(110)", "series": ["Adsorption of fluorinating gases on bare NiAl(110), changing the gas", "Adsorption of the compounds MF3 on bare NiAl(110), changing the central atom M", "Adsorption of NF3 on bare silicides and aluminides, changing the compound"], "definition": "The energy of the slab with one adsorbate, less those of the relaxed clean slab and the free adsorbate, so that a negative one means binding. It has no zero-point, thermal or spin–orbit term.", "method": "Plane-wave PAW DFT, with a dipole correction and Gaussian smearing of 0.2 eV, extrapolated to none. r²SCAN+rVV10 relaxed the slabs at a cutoff of 570 eV with a shifted 2×2 mesh, and their energies are single points with a Γ-centred 3×3 mesh. rev-vdW-DF2 and vdW-DF2 each relaxed the lowest structure and its references again, with no search of its own (so a looser form may be lower in it) and with the slab scaled to its own lattice, at 510 eV (570 for vdW-DF2). The free adsorbate is in a box, at Γ with 0.01 eV of smearing. The DFT code's cutoffs are the middle of a smooth edge, and its single points have its search for lower electronic states. The slab's runs have no spin.", "slab": "The slab was cut from the bulk crystal, with 4 atomic layers. The lowest 2 are held at the bulk's places. Its cell has 32 Ni and 32 Al, and one adsorbate on one side, which is 1.08 per nm².", "search": "The learned potential PET-MAD with D3 and another learned potential proposed poses from 208 starts and 48 further moves. DFT took a few steps in 13 trials, and went on to relax 6. The search was for the whole molecule, and didn't look for its reactions, whose products may lie much lower. Starts were put in contact, so a barrier may lie between the gas and a structure here.", "known_errors": "Against 16 measured energies of NH₃ and small organic molecules on Cu, Ag, Au and Pt, r²SCAN+rVV10 failed our check. It missed them by 0.22 eV on average (31% of their mean), always binding too strongly, and changes between like cases by 0.22 eV (42%). The other methods' errors in the energies were 11% in rev-vdW-DF2, 34% in vdW-DF2 and 55% in RPBE (4 cases). None of those adsorbates had F. Against the RPA on its own structures, on Cu, Ru, Mo and TiN, r²SCAN+rVV10 bound molecules more strongly by 0.42 eV on average (44%, in 38 cases), and atoms and radicals by 0.45 eV (12%, in 17). rev-vdW-DF2 did so by 21% and 13%. In 70 random cases, two searches that were at least as thorough as this one differed by over 0.05 eV in five (by up to 1.2 eV, or about 50%), and in a sixth only one of them found a minimum with the molecule whole. So a lower structure is missed in a few per cent or more. In 25 cases, 1.3 to 2 times the area moved the energy by 0.02 eV on average (1%), and 0.19 at most. On ten metallic faces two more held layers moved CO's and O's energies by 0.06 eV on average (2%), and by 0.13 at most.", "adsorption_energy_eV": {"r²SCAN+rVV10": -0.17, "rev-vdW-DF2": -0.13, "vdW-DF2": -0.14}, "agreement": "The 3 functionals agree on the sign. They span 0.04 eV, or 24% of r²SCAN+rVV10's value.", "lower_product_from_another_start": {"about": "So in r²SCAN+rVV10 the whole adsorbate is at best metastable. The barrier to this wasn't calculated and may be high, and other products may lie lower.", "binding": "It is split into N (bonded to the surface's Al and Ni) and 3 × F (bonded to the surface's Al). Within the adsorbate 3 F–N bonds opened. Within the slab 1 Ni–Ni bond opened.", "energy_from_the_same_zero_eV": {"r²SCAN+rVV10": -10.69, "rev-vdW-DF2": -10.27, "vdW-DF2": -11.23}}, "in_r²SCAN+rVV10": {"geometry": {"about": "A bond here is a distance within 0.4 Å of the sum of two covalent radii, or 0.3 Å with H.", "binding": "No atom of it is within bonding distance of the surface, and it has no ordinary hydrogen bond.", "pair_that_comes_nearest_to_a_bond_ang": {"adsorbate N to surface Al": 3.06}, "height_of_its_lowest_N_over_the_outermost_Al_and_Ni_ang": 3.16, "its_most_changed_bonds_free_and_adsorbed_ang": {"F–N": [[1.381, 1.377], [1.381, 1.379], [1.381, 1.379]]}, "largest_move_in_the_slab_but_for_H_ang": {"Ni": 0.0}, "shortest_distance_to_its_periodic_images_ang": 7.77}, "parts_of_the_energy_eV": {"straining_the_slab": 0.0, "straining_the_adsorbate": 0.0, "joining_the_two_in_those_shapes": -0.17}, "rVV10's_term_within_the_whole_eV": -0.13, "bader_charges_e": {"net_on_the_adsorbate's_atoms": -0.04}, "dipole_of_the_free_adsorbate_debye": 0.22, "work_function_clean_and_covered_eV": [4.87, 4.8], "vibrations": {"about": "Harmonic and unscaled. The slab is fixed. Modes against the surface are rough, and those under 100 cm⁻¹ aren't listed.", "free_per_cm": [1048, 856, 853, 647, 484, 484], "adsorbed_per_cm": [1036, 854, 853, 648, 484, 484], "change_of_zero_point_energy_on_adsorption_eV": 0.01}, "structure": {"about": "In Å, from the slab's nearest atom, with z along the outward normal.", "cell_ang": [[11.43, 0.0, 0.0], [-5.715, 8.082, 0.0], [0.0, 0.0, 23.0]], "adsorbate": ["N 0.00 -0.06 3.06", "F 0.01 -1.30 3.66", "F 1.07 0.56 3.67", "F -1.08 0.54 3.67"], "nearest_atoms_of_the_slab": ["Al 0.00 0.00 0.00", "Ni -1.43 -2.02 -0.20", "Ni 1.43 -2.02 -0.20", "Al -2.86 0.00 0.00", "Al 2.86 0.00 0.00", "Ni -1.43 2.02 -0.20", "Ni 1.43 2.02 -0.20", "Al 0.00 -4.04 0.00", "Al 0.00 4.04 0.00", "Ni 4.29 2.02 -0.19"]}}, "as_the_other_functionals_relaxed_it": {"rev-vdW-DF2": {"lattice_longer_by_percent": 0.8, "distance_from_its_N_to_Al_ang": 3.22}, "vdW-DF2": {"lattice_longer_by_percent": 2.8, "distance_from_its_N_to_Al_ang": 3.39}}, "orbital_levels_from_the_vacuum_eV": {"about": "An empty level within 1.2 eV of the vacuum is left out.", "r²SCAN+rVV10": {"free_adsorbate": {"highest_filled": -9.03}}}, "runs_below": "They are those on the slab with its adsorbate, and any that ran out of memory. The references' had like inputs, and are left out with their warnings. The first steps were stopped after six on purpose, which the DFT code can call a failure.", "run_times": ["relaxations with a learned potential, and not DFT (68 atoms): 21 s on one shared H100.", "search for poses with the learned potential PET-MAD-S 1.6.0 and D3 (68 atoms): 602 s on 16 vCPUs (Intel Xeon).", "r²SCAN+rVV10 first steps from several poses in the DFT code, 4 runs (68 atoms): 209 to 847 s each on 8 vCPUs (AMD EPYC, Intel Xeon).", "r²SCAN+rVV10 relaxation, 3 runs (68 atoms): 60 to 230 s each on 8 vCPUs (AMD EPYC, Intel Xeon).", "r²SCAN+rVV10 forces at displaced structures, for vibrations, in the DFT code (68 atoms): 740 s on 8 vCPUs (AMD EPYC).", "r²SCAN+rVV10 single point, 4 runs (68 atoms): 168 to 547 s each on 8 vCPUs (AMD EPYC, Intel Xeon).", "rev-vdW-DF2 relaxation, 2 runs (68 atoms): 64 to 146 s each on 8 vCPUs (AMD EPYC).", "rev-vdW-DF2 single point, 2 runs (68 atoms): 34 to 49 s each on 8 vCPUs (AMD EPYC, Intel Xeon).", "vdW-DF2 relaxation, 2 runs (68 atoms): 131 to 223 s each on 8 vCPUs (AMD EPYC).", "vdW-DF2 single point, 2 runs (68 atoms): 77 to 168 s each on 8 vCPUs (AMD EPYC, Intel Xeon)."]}